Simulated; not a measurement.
{"formula": "Sr2MgIn3", "space_group": "Fmmm", "property": "relaxed structure and formation energy", "method": {"name": "r²SCAN", "program": "dft", "known_error": "On alloys and other crystals with few anions or none in our tests, it missed measured formation enthalpies by 0.05 eV per atom and volumes by 1.5% on average. Its competing phases and elements may have used any of our builds. Put on one zero, their energies agreed within 0.13 meV per atom in nine of ten, but about one magnetic run in fifty ended in another state."}, "notes": ["A learned potential took the relaxation's first steps, and DFT finished it. No distortion of lower symmetry was looked for, except any that an order of spins or orbitals brings, so the crystal may be unstable against one.", "The hull is built from a list of measured and predicted phases of these elements, in the same method. Most of those were relaxed by a learned potential and then loosely by DFT, which in a few left the potential's cell as it was.", "The states at the Fermi level are averaged over about 0.1 eV.", "A label such as Sr1 counts that element's sites, in the structure's order.", "The formation energy is relative to fcc Sr (ferromagnetic in r²SCAN, unlike the real metal; the moments lower that metal by about 8 meV per Sr atom), hcp Mg and tetragonal In."], "values": {"formation_energy_eV_per_atom": -0.486, "energy_above_hull_meV_per_atom": 39, "cohesive_energy_eV_per_atom": 2.57, "band_gap_eV": 0.0, "states_at_fermi_level_per_eV_per_atom": 0.32, "unenhanced_sommerfeld_coefficient_mJ_per_K2_per_mol_of_atoms": 0.77, "density_g_per_cm3": 4.97, "volume_Å3_per_atom": 30.29, "magnetic_order": "none", "dimensions_of_bonding": 3, "is_polar": false, "nearest_neighbours_Å": {"Mg–In": 2.9, "In–In": 2.93, "Sr–In": 3.56}, "neighbours": {"Sr1": "8 In at 3.56 Å, 4 Mg at 3.56 Å and 2 Sr at 4.08 Å", "Sr2": "10 In (8 at 3.57 and 2 at 3.59 Å), 2 Mg at 3.58 Å and 2 Sr at 4.06 and 4.09 Å", "Mg": "3 In (1 at 2.90 and 2 at 2.93 Å) and 6 Sr (4 at 3.56 and 2 at 3.58 Å)", "In1": "1 Mg at 2.90 Å, 2 In at 2.93 Å and 6 Sr (4 at 3.56 and 2 at 3.59 Å)", "In2": "2 In at 2.93 and 2.95 Å, 1 Mg at 2.93 Å and 6 Sr (2 at 3.56 and 4 at 3.57 Å)"}, "lowest_mixture_of_other_formulas": [{"formula": "SrIn2", "space_group": "P6_3/mmc", "share_of_atoms": 0.5, "formation_energy_eV_per_atom": -0.621, "structure_is_from": "the Materials Project"}, {"formula": "SrMgIn", "space_group": "P4/nmm", "share_of_atoms": 0.5, "formation_energy_eV_per_atom": -0.428, "structure_is_by_analogy": true}], "energy_above_that_mixture_meV_per_atom": 39}, "structure": {"cell": {"a": 8.151, "b": 10.146, "c": 17.58}, "sites": [["Sr", "8f", 0.25, 0.25, 0.25], ["Sr", "8g", 0.2493, 0, 0], ["Mg", "8i", 0, 0, 0.1674], ["In", "8i", 0, 0, 0.3324], ["In", "16m", 0, 0.2505, 0.0839]], "relaxed_in": "r²SCAN", "before_relaxation": {"source": "a calculated one from the Alexandria database", "space_group": "Fmmm", "cell": {"a": 8.021, "b": 10.271, "c": 17.793}, "sites": [["Sr", "8f", 0.25, 0.25, 0.25], ["Sr", "8g", 0.2501, 0, 0], ["Mg", "8i", 0, 0, 0.1675], ["In", "8i", 0, 0, 0.3324], ["In", "16m", 0, 0.2492, 0.0842]]}}, "notes_on_the_results": {"notes": ["Another structure of this formula, one built by analogy with a form of Sr₂AgIn₃, in space group Cm, lies 31 meV per atom below the crystal. That structure has a formation energy of −0.517 eV per atom and 30.1 Å³ per atom, and is listed with 6 atoms in its primitive cell. On its own mesh of k-points, that structure's gap is zero in r²SCAN.", "The relaxed crystal is itself among the listed phases, one from Alexandria.", "No moments survive from a start with parallel spins."]}, "run_times": {"relaxation_and_ground_state": ["The learned potential PET-MAD, first guess at the structure, which DFT may not use (12 atoms): 10 s on 4 vCPUs (Intel Xeon).", "r²SCAN single point, 3 runs (12 atoms): from 13 s (96 k-points, spin-polarised, light settings) to 38 s (32 k-points, spin-polarised) on 4 vCPUs, summing to 80 s.", "r²SCAN single point (12 atoms, 96 k-points, light settings): 3 s on 16 vCPUs (AMD EPYC).", "r²SCAN relaxation (12 atoms, 135 k-points, 5 steps): 51 s on 4 vCPUs (Intel Xeon Platinum 8488C).", "r²SCAN single point with band energies (12 atoms, 128 k-points, bands at 110 k-points): 33 s on 4 vCPUs (AMD EPYC 9R45).", "Together these used 12 vCPU-minutes."]}}